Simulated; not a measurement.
{"property": "formation energy and charge levels of a defect in a 2D semiconductor or insulator", "host": "monolayer PtS₂ (1T)", "formula": "PtS2", "defect": "Ge on a site of S", "symbol": "Ge_S", "series": ["Atoms on a site of S, in monolayer PtS₂, with what is put in changing", "Monolayers with Ge on the site of an anion, with the host changing"], "method": "Plane-wave PAW DFT in our DFT code, on a free-standing monolayer that repeats only in its plane, with no symmetry and no vibrations. r²SCAN+rVV10 made 75 rough relaxations in a cell of 36 sites at one k-point, from different sites, remade bonds, random moves and net spins, and from the lowest neutral shapes among 120 relaxations in a learned potential. The search had no starts from the learned potential PET-MAD. In 3,051 other cases its starts gave a neutral form over 0.1 eV (4% of a typical gap) below the other first starts' in 1.0%, and such a form of another defect in 2.4%. That test covered only neutral states. r²SCAN+rVV10 relaxed the lowest few at each charge in the main cell of 75 sites at Γ, and HSE06, which has no dispersion here, relaxed the lowest few of those, and each charge's shape at the next. r²SCAN+rVV10 also tried HSE06's lowest. rev-vdW-DF2 relaxed only r²SCAN+rVV10's lowest, or failing that HSE06's. Each of these three functionals has its own lattice, which is held. Forces were brought under 0.025 eV/Å. The charges from −2 to +2 were tried. The screened hybrid is a single point on HSE06's structure. It is r²SCAN with a share of exact exchange that follows the sheet's calculated screening, from 7% at short range to 100% at long range. Spin–orbit coupling is only in the values that name it, which are single points with any moment along the normal. Each listed charge's lowest state in the main cell was tested by our DFT code's search for lower electronic states. A charged cell is corrected to a lone defect by our own form of the dielectric-slab correction (after Komsa and others, Phys. Rev. X 4, 031044), with r²SCAN+rVV10's static polarisabilities and the far atoms' potentials.", "lab_check_and_known_error": "This kind missed its lab check for levels, sites and ionisation energies, and passed it for the type of doping. The levels were measured by tunnelling in Mo and W dichalcogenides on substrates, while these sheets are free, and are themselves uncertain by 0.1 to 0.35 eV. With spin–orbit shifts added, HSE06's one-electron levels missed 21 measured depths by 0.30 eV on average (14% of the gap, against a mark of 10%), mostly by being shallower, and ordered 87% of clearly different pairs rightly. Its charge transition levels missed 12 by 0.29 eV (15%), the screened hybrid's by 0.27 (14%), and both ordered only 55% rightly. HSE06 had the measured type of doping in 24 of 26 cases, and the site, shape or spin in 10 of 14, some of them measured on thicker crystals, and two hosts' ionisation energies missed by 3% on average. Before doubtful measurements were set aside those were 25 of 29, 10 of 15 and, for three hosts, 6%. No formation energy was checked against a measurement. In r²SCAN+rVV10, and mostly in Mo and W dichalcogenides, a cell about twice as large moved formation energies and levels by 0.02 eV on average (under 1% of the mean energy or gap), though a shallow carrier's can move by 0.2. In that functional VASP repeated 49 formation energies to 0.02 eV on average (0.7% of their mean size), and 99 levels to under 0.01 eV (0.3% of the gap). In 59 cases from across this kind, a search with three times the starts found an HSE06 state that was over 0.1 eV lower (4% of a typical gap) at 10 of 195 charges, by up to 0.85 eV, though at none in a Mo or W dichalcogenide.", "definitions": "A defect counts as named while its guests stay near their sites and no other atom leaves its own by most of a bond. Other defects of the same atoms, such as swaps, weren't searched in full. Charge transition levels are thermodynamic, between the lowest shapes and spins found at each charge, and include the weakly screened energy of charging a sheet in vacuum. Of the band gaps, only the screened hybrid's and G₀W₀'s have that energy too, so a level just beyond another method's edge (a negative depth) can be inside a free sheet's gap. The screened hybrid's depths can be a few tenths of an eV too large, as its gap is mostly wider than G₀W₀'s and lacks spin–orbit coupling. A substrate or a dielectric would narrow the gap, and make donors and acceptors shallower. A carrier spreads over the cell if its mean weight on the outer half of the atoms is over 60% of that on all. A charge that is only such a carrier isn't counted, and a method that doesn't hold a charge has no value for its levels. A defect that is positive at mid-gap acts as a donor, and one that is negative as an acceptor, while a neutral one may still be a deep trap. There two charges are given where a level lies within 0.1 eV, and a neutral defect's spread carrier counts as given up. The screening length is 2π times the in-plane polarisability. One-electron levels are Kohn–Sham eigenvalues above that method's valence band, aligned by the far atoms with no charge correction. They're among the ten bands on either side of the last filled one, less those that spread over the cell. Without spin or spin–orbit coupling each holds two electrons. HSE06's solid reservoirs have r²SCAN+rVV10's cells, which are scaled to its own minimum unless they hold layers, chains or molecules. In a limit that is rich in one of the host's elements, the monolayer sets the other's, and no further compound is considered. A method in which the monolayer is unstable against its elements has no such limits. Heights count from the bent sheet, and nearest atoms are in Å from the defect's middle, with z along the normal. Moments are Hirshfeld's. A small v is a vacancy.", "notes": ["HSE06 suits metals poorly, so its formation energies that rest on metallic Pt are less sure, though the levels don't rest on that. In HSE06, r²SCAN+rVV10 and rev-vdW-DF2 that metal has a cohesion of about 4.9, 6.1 and 5.9 eV an atom.", "Ge_S(+2) fits the model of its charge poorly, so its correction is less sure.", "Ge_S(-2) fits the model of its charge poorly, so its correction is less sure.", "In the screened hybrid the charge -2 is stable over less than 0.15 eV, which is within the method's error."], "host_values": {"lattice_constants_Å": {"HSE06": [3.525], "r²SCAN+rVV10": [3.524], "rev-vdW-DF2": [3.551]}, "bonds_in_HSE06_Å": {"Pt–S": [2.38]}, "band_gap_eV": {"HSE06": 2.69, "screened hybrid": 3.16, "r²SCAN+rVV10": 2.06, "rev-vdW-DF2": 1.76, "r²SCAN+rVV10 with spin–orbit coupling": 2.02, "G₀W₀ from r²SCAN, on HSE06's structure": 3.03}, "valence_band_from_the_vacuum_eV": {"HSE06": -7.02, "screened hybrid": -7.26, "r²SCAN+rVV10": -6.68, "rev-vdW-DF2": -6.56, "r²SCAN+rVV10 with spin–orbit coupling": -6.6}, "static_screening_length_in_r²SCAN+rVV10_Å": 37.1, "carriers_trapped_by_the_perfect_sheet": {"about": "In the same cells and methods, the sheet with no defect was searched for a pair of holes or of electrons that traps itself, from joined atoms and broken bonds, and in HSE06 for a single carrier, from a few distortions. A positive depth means that they are lower trapped than in the band, and a negative one that the state is metastable. No barrier to trapping was calculated, and none of this was checked against a measurement.", "states": [{"carriers": "an electron", "structure_in_HSE06": "No bond is made or broken. The largest moment is 0.37 μB, on Pt.", "transition": "(0/-1)", "below_the_conduction_band_eV": {"HSE06": -0.29, "screened hybrid": 0.0}}, {"carriers": "a hole", "structure_in_HSE06": "No bond is made or broken. The largest moment is 0.27 μB, on S.", "transition": "(+1/0)", "above_the_valence_band_eV": {"HSE06": -0.38}}]}, "formation_energy_eV_per_formula_unit": {"HSE06": -1.43, "r²SCAN+rVV10": -1.1, "rev-vdW-DF2": -0.99}}, "formation_energy_when_neutral_eV": {"from diamond-structure Ge and α-S": {"HSE06": 1.72, "r²SCAN+rVV10": 1.76, "rev-vdW-DF2": 1.51}, "on the two limits": "They are lower bounds, since a guest's own compounds with the host's elements may form first, which can raise them by several eV.", "Pt-rich, with Ge from diamond-structure Ge": {"HSE06": 1.0, "r²SCAN+rVV10": 1.21, "rev-vdW-DF2": 1.01}, "S-rich, with Ge from diamond-structure Ge": {"HSE06": 1.72, "r²SCAN+rVV10": 1.76, "rev-vdW-DF2": 1.51}}, "charge_with_the_Fermi_level_at_mid_gap": {"HSE06": "0", "screened hybrid": "0", "r²SCAN+rVV10": "0", "rev-vdW-DF2": "0"}, "charges_stable_within_the_gap": {"HSE06": [1, 0, -1], "screened hybrid": [1, 0, -1, -2]}, "charge_transition_levels": [{"transition": "(+2/+1)", "from_the_vacuum_eV": {"HSE06": -7.23, "screened hybrid": -7.36, "r²SCAN+rVV10": -7.3, "rev-vdW-DF2": -7.19, "r²SCAN+rVV10 with spin–orbit coupling": -7.39}, "above_the_valence_band_eV": {"HSE06": -0.21, "screened hybrid": -0.09, "r²SCAN+rVV10": -0.62, "rev-vdW-DF2": -0.62, "r²SCAN+rVV10 with spin–orbit coupling": -0.79}, "below_the_conduction_band_eV": {"HSE06": 2.9, "screened hybrid": 3.25, "r²SCAN+rVV10": 2.69, "rev-vdW-DF2": 2.38, "r²SCAN+rVV10 with spin–orbit coupling": 2.81}, "notes_on_the_results": {"caution": ["In HSE06 the perfect sheet's own level for trapped holes is deeper than this one or within 0.2 eV of it, so in this step the defect holds them little better, if at all."]}}, {"transition": "(+1/0)", "from_the_vacuum_eV": {"HSE06": -6.84, "screened hybrid": -6.79, "r²SCAN+rVV10": -6.69, "rev-vdW-DF2": -6.64, "r²SCAN+rVV10 with spin–orbit coupling": -6.68}, "above_the_valence_band_eV": {"HSE06": 0.18, "screened hybrid": 0.48, "r²SCAN+rVV10": -0.01, "rev-vdW-DF2": -0.08, "r²SCAN+rVV10 with spin–orbit coupling": -0.08}, "below_the_conduction_band_eV": {"HSE06": 2.51, "screened hybrid": 2.69, "r²SCAN+rVV10": 2.08, "rev-vdW-DF2": 1.84, "r²SCAN+rVV10 with spin–orbit coupling": 2.09}}, {"transition": "(0/-1)", "from_the_vacuum_eV": {"HSE06": -5.28, "screened hybrid": -5.31, "r²SCAN+rVV10": -5.24, "rev-vdW-DF2": -5.22, "r²SCAN+rVV10 with spin–orbit coupling": -5.2}, "above_the_valence_band_eV": {"HSE06": 1.74, "screened hybrid": 1.96, "r²SCAN+rVV10": 1.44, "rev-vdW-DF2": 1.34, "r²SCAN+rVV10 with spin–orbit coupling": 1.4}, "below_the_conduction_band_eV": {"HSE06": 0.95, "screened hybrid": 1.2, "r²SCAN+rVV10": 0.62, "rev-vdW-DF2": 0.42, "r²SCAN+rVV10 with spin–orbit coupling": 0.62}}, {"transition": "(-1/-2)", "from_the_vacuum_eV": {"HSE06": -4.21, "screened hybrid": -4.19, "r²SCAN+rVV10": -4.14, "rev-vdW-DF2": -4.25, "r²SCAN+rVV10 with spin–orbit coupling": -4.08}, "above_the_valence_band_eV": {"HSE06": 2.81, "screened hybrid": 3.07, "r²SCAN+rVV10": 2.54, "rev-vdW-DF2": 2.31, "r²SCAN+rVV10 with spin–orbit coupling": 2.52}, "below_the_conduction_band_eV": {"HSE06": -0.12, "screened hybrid": 0.09, "r²SCAN+rVV10": -0.48, "rev-vdW-DF2": -0.55, "r²SCAN+rVV10 with spin–orbit coupling": -0.5}, "notes_on_the_results": {"caution": ["In HSE06 and the screened hybrid the perfect sheet's own level for trapped electrons is deeper than this one or within 0.2 eV of it, so in this step the defect holds them little better, if at all."]}}], "agreement_of_the_methods": "HSE06, r²SCAN+rVV10 and rev-vdW-DF2 agree on the sign of the formation energy from the elements, and span 0.25 eV, or 14% of the largest. HSE06, screened hybrid, r²SCAN+rVV10 and rev-vdW-DF2 agree on its charge at mid-gap. From the vacuum, the 4 functionals' (+2/+1) levels span 0.17 eV, or 6% of HSE06's gap. From the vacuum, the 4 functionals' (+1/0) levels span 0.20 eV, or 7% of HSE06's gap. From the vacuum, the 4 functionals' (0/-1) levels span 0.09 eV, or 3% of HSE06's gap. From the vacuum, the 4 functionals' (-1/-2) levels span 0.11 eV, or 4% of HSE06's gap.", "states": [{"charge": 2, "method": "HSE06", "net_spin_μB": 0, "structure": "One Ge lies 1.01 Å outwards and 1.32 Å sideways from a site of S, with 2 S at 2.50 Å and 2 Pt at 2.83 Å. From it, that site's other neighbours are 1 Pt at 4.03 Å.", "Bader_charges_e": ["Ge +0.89"], "one_electron_levels_in_the_gap_eV": {"HSE06": ["0.16: filled, 67% on S, 24% on Pt, 9% on Ge", "1.71: empty, 53% on S, 40% on Pt, 8% on Ge", "1.88: empty, 49% on S, 37% on Pt, 14% on Ge", "2.08: empty, 52% on S, 41% on Pt, 7% on Ge", "2.43: empty, 51% on S, 38% on Pt, 11% on Ge"], "r²SCAN+rVV10 with spin–orbit coupling": ["0.97 (×2): empty", "1.25 (×2): empty", "1.40 (×2): empty", "1.77 (×2): empty", "2.01 (×2): empty"]}, "charge_correction_eV": 3.25, "nearest_atoms": ["Ge 0.57 -0.33 2.21", "Pt -0.56 -1.59 -0.06", "Pt 1.10 1.28 -0.06", "Pt -2.29 1.32 -0.11", "S 1.18 -2.58 1.28", "S 2.82 0.27 1.28", "S -0.56 2.35 -1.31", "S -2.31 -0.69 -1.31", "S 1.20 -0.69 -1.33", "S 1.13 3.31 1.21", "S -2.31 -2.63 1.21", "S -2.31 3.32 1.17", "S -4.03 0.34 1.17", "Pt 2.96 -1.71 -0.04"], "next_states_found": [{"higher_by_eV": {"HSE06": 0.49}, "net_spin_μB": 2, "structure": "One Ge lies 0.16 Å inwards from a site of S, with 3 Pt at 2.37 Å."}]}, {"charge": 1, "method": "HSE06", "net_spin_μB": 1, "structure": "One Ge lies 0.17 Å inwards and 0.07 Å sideways from a site of S, with 3 Pt at 2.33 and 2.39 (×2) Å.", "largest_moments_μB": ["S 0.26", "S 0.26", "Ge 0.10", "S -0.09", "Pt 0.08", "Pt 0.07"], "Bader_charges_e": ["Ge +0.94"], "one_electron_levels_in_the_gap_eV": {"HSE06": ["0.12: up, filled, 68% on S, 22% on Pt, 10% on Ge", "1.51: up, empty, 37% on S, 32% on Ge, 31% on Pt", "0.22: down, filled, 68% on S, 22% on Pt, 10% on Ge", "0.78: down, empty, 63% on S, 25% on Pt, 12% on Ge", "1.65: down, empty, 39% on S, 32% on Ge, 30% on Pt"], "r²SCAN+rVV10 with spin–orbit coupling": ["0.08: filled", "0.12: filled", "0.32: empty", "0.94: empty", "1.03: empty"]}, "charge_correction_eV": 0.84, "nearest_atoms": ["Ge 0.00 0.00 1.14", "Pt -1.83 1.06 0.15", "Pt 0.10 -2.15 0.11", "Pt 1.92 0.99 0.11", "S -1.67 -1.02 -1.06", "S 0.05 1.96 -1.06", "S 1.83 -1.06 -1.12", "S 1.86 3.04 1.31", "S -1.70 -3.13 1.31", "S -3.57 0.00 1.31", "S -1.79 3.10 1.31", "S 3.67 -0.04 1.27", "S 1.87 -3.16 1.27"], "next_states_found": [{"higher_by_eV": {"HSE06": 0.13}, "net_spin_μB": 3, "structure": "One Ge lies 0.23 Å outwards from a site of S, with 3 Pt at 2.50 Å."}, {"higher_by_eV": {"HSE06": 0.15}, "net_spin_μB": 1, "structure": "One Ge lies 0.66 Å outwards and 0.70 Å sideways from a site of S, with 2 Pt at 2.56 Å. From it, that site's other neighbours are 1 Pt at 3.31 Å."}]}, {"charge": 0, "method": "HSE06", "net_spin_μB": 0, "structure": "One Ge lies 0.24 Å inwards from a site of S, with 3 Pt at 2.35 Å.", "Bader_charges_e": ["Ge +0.93"], "one_electron_levels_in_the_gap_eV": {"HSE06": ["0.36 (×2): filled, 67% on S, 23% on Pt, 10% on Ge", "1.82: empty, 36% on S, 32% on Ge, 32% on Pt"], "r²SCAN+rVV10 with spin–orbit coupling": ["0.21 (×2): filled", "0.32 (×2): filled", "1.22 (×2): empty"]}, "nearest_atoms": ["Ge 0.00 0.00 1.05", "Pt 0.00 -2.14 0.08", "Pt -1.86 1.07 0.08", "Pt 1.86 1.07 0.08", "S 0.00 2.02 -1.11", "S -1.75 -1.01 -1.11", "S 1.75 -1.01 -1.11", "S -1.82 3.11 1.27", "S 1.78 -3.13 1.27", "S 3.60 0.02 1.27", "S 1.82 3.10 1.27", "S -1.78 -3.13 1.27", "S -3.60 0.02 1.27"], "next_states_found": [{"higher_by_eV": {"HSE06": 0.41}, "net_spin_μB": 2, "structure": "One Ge lies 0.11 Å outwards and 0.10 Å sideways from a site of S, with 3 Pt at 2.40 and 2.50 (×2) Å."}]}, {"charge": -1, "method": "HSE06", "net_spin_μB": 1, "structure": "One Ge lies on a site of S, with 3 Pt at 2.43 Å.", "largest_moments_μB": ["Ge 0.40", "Pt 0.10", "Pt 0.10", "Pt 0.10", "S 0.08", "S 0.08", "S 0.08"], "Bader_charges_e": ["Ge +0.79"], "one_electron_levels_in_the_gap_eV": {"HSE06": ["0.03 (×2): up, filled, 73% on S, 27% on Pt", "0.52 (×2): up, filled, 67% on S, 24% on Pt, 10% on Ge", "0.92: up, filled, 43% on S, 31% on Ge, 26% on Pt", "0.03 (×2): down, filled, 73% on S, 27% on Pt", "0.71 (×2): down, filled, 64% on S, 24% on Pt, 11% on Ge", "2.05: down, empty, 34% on Ge, 34% on S, 33% on Pt"], "r²SCAN+rVV10 with spin–orbit coupling": ["0.10 (×2): filled", "0.40: filled", "0.49: filled", "0.56: filled", "0.68: filled", "0.85: filled", "1.51: empty"]}, "charge_correction_eV": 0.77, "nearest_atoms": ["Ge 0.00 0.00 1.28", "Pt 0.00 -2.10 0.06", "Pt -1.82 1.05 0.06", "Pt 1.82 1.05 0.06", "S 1.73 -1.00 -1.12", "S 0.00 2.00 -1.12", "S -1.73 -1.00 -1.12", "S -1.77 -3.10 1.24", "S -1.80 3.09 1.24", "S 1.77 -3.11 1.24", "S 3.58 0.02 1.24", "S 1.80 3.09 1.24", "S -3.58 0.02 1.24"]}, {"charge": -2, "method": "HSE06", "net_spin_μB": 0, "structure": "One Ge lies 0.26 Å outwards from a site of S, with 3 Pt at 2.52 Å.", "Bader_charges_e": ["Ge +0.68"], "one_electron_levels_in_the_gap_eV": {"HSE06": ["0.12 (×3): filled, 69% on S, 31% on Pt", "0.91 (×2): filled, 65% on S, 26% on Pt, 8% on Ge", "1.13: filled, 43% on S, 30% on Ge, 27% on Pt"], "r²SCAN+rVV10 with spin–orbit coupling": ["0.10 (×2): filled", "0.15 (×2): filled", "0.24 (×2): filled", "0.73 (×2): filled", "0.96 (×2): filled", "1.10 (×2): filled"]}, "charge_correction_eV": 3.22, "nearest_atoms": ["Ge 0.00 0.00 1.49", "Pt 0.00 -2.05 0.04", "Pt -1.78 1.02 0.03", "Pt 1.78 1.02 0.03", "S 1.72 -1.00 -1.15", "S -1.73 -1.00 -1.15", "S 0.00 1.99 -1.15", "S -1.79 3.06 1.20", "S 1.76 -3.09 1.20", "S 3.55 0.01 1.20", "S 1.79 3.06 1.20", "S -3.55 0.01 1.20", "S -1.76 -3.09 1.20"]}], "lowest_neutral_shapes_of_the_search": [{"method": "r²SCAN+rVV10, roughly, in the small cell", "above_the_lowest_eV": 0.0, "net_spin_μB": 0, "structure": "One Ge lies 0.20 Å inwards from a site of S, with 3 Pt at 2.36 Å."}, {"method": "r²SCAN+rVV10, roughly, in the small cell", "above_the_lowest_eV": 0.27, "net_spin_μB": 2, "structure": "One Ge lies 0.11 Å outwards and 0.07 Å sideways from a site of S, with 3 Pt at 2.41 and 2.49 (×2) Å."}, {"method": "r²SCAN+rVV10, roughly, in the small cell", "above_the_lowest_eV": 0.38, "net_spin_μB": 0, "structure": "One Ge lies 0.43 Å outwards and 0.20 Å sideways from a site of S, with 3 Pt at 2.45, 2.61 and 2.75 Å."}], "run_times": ["r²SCAN+rVV10 single point in our DFT code (36 atoms): 13 s on 4 vCPUs (AMD EPYC).", "r²SCAN+rVV10 rough relaxations of the search, up to eight in turn, in our DFT code, 17 runs (36 atoms): 40 to 667 s each on 4 vCPUs (AMD EPYC 9755).", "relaxations with a learned potential, and not DFT (36 atoms): 2 s on one shared H100.", "r²SCAN+rVV10 single point in our DFT code, 7 runs (75 atoms): 23 to 100 s each on 16 vCPUs (AMD EPYC, AMD EPYC 9755, Intel Xeon 6975P-C).", "r²SCAN+rVV10 relaxation in our DFT code, 12 runs (75 atoms): 63 to 190 s each on 16 vCPUs (AMD EPYC 9755, Intel Xeon 6975P-C).", "HSE06 single point in our DFT code (75 atoms): 12 s on one H200.", "HSE06 relaxation in our DFT code, 16 runs (75 atoms): 11 to 23 s each on one H100.", "HSE06 search for a lower electronic state in our DFT code, 5 runs (75 atoms): 21 to 35 s each on one H100.", "r²SCAN+rVV10 search for a lower electronic state in our DFT code, 5 runs (75 atoms): 214 to 370 s each on 16 vCPUs (AMD EPYC 9755).", "screened hybrid single point in our DFT code (75 atoms): 20 s on one H200.", "screened hybrid single point with a search for a lower electronic state in our DFT code, 5 runs (75 atoms): 28 to 75 s each on one H100.", "rev-vdW-DF2 single point in our DFT code (75 atoms): 12 s on 16 vCPUs (AMD EPYC).", "rev-vdW-DF2 relaxation with a search for a lower electronic state in our DFT code, 5 runs (75 atoms): 56 to 141 s each on 16 vCPUs (AMD EPYC 9755).", "r²SCAN+rVV10 spin–orbit single point in our DFT code (75 atoms): 12 s on one H200.", "r²SCAN+rVV10 spin–orbit single point with a search for a lower electronic state in our DFT code, 5 runs (75 atoms): 14 to 27 s each on one H100."]}